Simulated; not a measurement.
{"formula": "TiGeSb", "space_group": "P4/nmm", "property": "phonon spectrum", "method": {"name": "harmonic phonons by finite displacements in r²SCAN", "program": "The DFT code for the forces and phonopy 4.13 for the interpolation, with our own scripts for the force constants and sums", "known_error": "In our tests on crystals that r²SCAN makes metals without moments, the entropy at 298 K was typically 2% from the measured one and at worst 13% too low (13 crystals), the highest optical frequency at Γ, without any longitudinal shift, typically 4% and at worst 14% (14), and the zone's boundary wasn't tested."}, "notes": ["The force constants are from frozen waves at 12 distinct wavevectors, on a superlattice that is at least 14 Å across.", "The electrons are smeared by 0.15 eV, which weakens any anomaly that comes from the Fermi surface.", "The sums over the modes are given whether or not the crystal survives to each temperature, and leave out anharmonicity, thermal expansion and the electrons' part.", "The k-points can move a metal's low modes far: in our tests a denser mesh raised one by half in one metal, and made a large imaginary one real in another.", "An instability that the Fermi surface causes between the calculated wavevectors could be missed, as could a weak one to a uniform strain.", "The Debye temperature is that of a Debye spectrum with the same mean frequency, and can lie far from the usual one, which rests on the sound waves.", "The dispersion's lines are in the reciprocal axes of the conventional cell, and run from Γ up to the wave that doubles the primitive cell. A point with * is interpolated, which is least sure for the lowest branches, and can make a real mode imaginary.", "The values leave out spin–orbit coupling."], "structure": {"origin_choice": 2, "cell": {"a": 3.7, "c": 8.246}, "sites": [["Ti", "2c", 0.25, 0.25, 0.247], ["Ge", "2a", 0.75, 0.25, 0], ["Sb", "2c", 0.25, 0.25, 0.6161]], "relaxed_in": "r²SCAN", "starting_structure": "a measured one from the Crystallography Open Database"}, "values": {"has_imaginary_modes": false, "highest_frequency_cm-1": 265, "optical_frequencies_at_gamma_cm-1": [99, 99, 110, 110, 136, 140, 147, 204, 204, 241, 241, 241, 241, 245, 261], "frequencies_at_zone_boundary_cm-1": {"Z": [64, 64, 66, 66, 88, 106, 117, 117, 144, 149, 202, 202, 237, 237, 243, 246, 246, 255], "X": [93, 93, 119, 119, 128, 128, 164, 164, 166, 166, 195, 195, 226, 226, 237, 237, 258, 258], "R": [94, 94, 119, 119, 133, 133, 157, 157, 168, 168, 195, 195, 225, 225, 236, 236, 260, 260], "M": [101, 101, 105, 105, 112, 112, 140, 140, 155, 155, 212, 212, 225, 225, 241, 241, 262, 262], "A": [102, 102, 105, 105, 114, 114, 138, 138, 155, 155, 215, 215, 237, 237, 241, 241, 264, 264]}, "dispersion_cm-1": {"(ζ, 0, 0)": {"ζ = 0": [0, 0, 0, 99, 99, 110, 110, 136, 140, 147, 204, 204, 241, 241, 241, 241, 245, 261], "ζ = 1/8*": [38, 43, 59, 104, 106, 109, 112, 137, 144, 149, 203, 205, 235, 238, 240, 241, 252, 262], "ζ = 1/4": [68, 83, 100, 109, 115, 119, 123, 143, 150, 157, 197, 204, 230, 235, 237, 241, 257, 262], "ζ = 3/8*": [84, 104, 110, 110, 118, 139, 144, 151, 166, 171, 185, 202, 226, 233, 235, 240, 257, 260], "ζ = 1/2": [93, 93, 119, 119, 128, 128, 164, 164, 166, 166, 195, 195, 226, 226, 237, 237, 258, 258]}, "(ζ, ζ, 0)": {"ζ = 0": [0, 0, 0, 99, 99, 110, 110, 136, 140, 147, 204, 204, 241, 241, 241, 241, 245, 261], "ζ = 1/8*": [49, 52, 87, 103, 104, 111, 121, 136, 149, 150, 202, 203, 231, 234, 238, 244, 256, 261], "ζ = 1/4": [80, 86, 108, 111, 115, 119, 138, 153, 157, 179, 183, 204, 228, 229, 235, 239, 258, 259], "ζ = 3/8*": [97, 100, 103, 109, 129, 133, 134, 140, 149, 155, 211, 213, 231, 231, 234, 238, 260, 265], "ζ = 1/2": [101, 101, 105, 105, 112, 112, 140, 140, 155, 155, 212, 212, 225, 225, 241, 241, 262, 262]}, "(0, 0, ζ)": {"ζ = 0": [0, 0, 0, 99, 99, 110, 110, 136, 140, 147, 204, 204, 241, 241, 241, 241, 245, 261], "ζ = 1/8*": [17, 17, 27, 95, 95, 112, 112, 132, 143, 147, 203, 203, 240, 240, 243, 243, 244, 260], "ζ = 1/4*": [34, 34, 53, 88, 88, 115, 115, 124, 146, 146, 203, 203, 238, 238, 244, 245, 245, 258], "ζ = 3/8*": [50, 50, 75, 77, 77, 114, 116, 116, 144, 148, 202, 202, 238, 238, 243, 246, 246, 256], "ζ = 1/2": [64, 64, 66, 66, 88, 106, 117, 117, 144, 149, 202, 202, 237, 237, 243, 246, 246, 255]}}, "density_of_states": {"bin_width_cm-1": 20, "percent_of_modes": [0, 0, 1, 2, 9, 13, 14, 13, 3, 3, 8, 20, 6, 7]}, "mean_frequency_cm-1": 172, "mean_frequency_by_element_cm-1": {"Ti": 228, "Ge": 166, "Sb": 121}, "debye_temperature_of_the_mean_frequency_K": 329, "widest_gap_cm-1": 10, "branch_groups": [{"branches": 12, "range_cm-1": [0, 215], "kinetic_energy_percent": {"Sb": 47, "Ge": 45}}, {"branches": 6, "range_cm-1": [225, 265], "kinetic_energy_percent": {"Ti": 85}}], "zero_point_energy_meV_per_atom": 31.9, "vibrational_free_energy_meV_per_atom": {"50 K": 32, "100 K": 28, "200 K": 11, "298 K": -17, "600 K": -147, "1000 K": -379}, "vibrational_entropy_J_per_K_mol_atoms": {"50 K": 2.5, "100 K": 9.9, "200 K": 23.1, "298 K": 32.2, "600 K": 49.0, "1000 K": 61.6}, "isochoric_heat_capacity_J_per_K_mol_atoms": {"50 K": 6.3, "100 K": 15.4, "200 K": 21.8, "298 K": 23.4, "600 K": 24.6, "1000 K": 24.8}, "isochoric_specific_heat_at_298_K_J_per_g_K": 0.29, "mean_on_site_force_constant_N_per_m": {"Ti": 151, "Ge": 126, "Sb": 115}, "rms_displacement_along_one_axis_at_298_K_Å": {"Ti": 0.066, "Ge": 0.072, "Sb": 0.073}, "rms_displacement_along_one_axis_at_0_K_Å": {"Ti": 0.041, "Ge": 0.039, "Sb": 0.035}, "rms_displacement_by_axis_at_298_K_Å": {"Ti": {"c": 0.062, "perpendicular to c": 0.067}, "Ge": {"c": 0.073, "perpendicular to c": 0.071}, "Sb": {"c": 0.08, "perpendicular to c": 0.069}}}, "ground_state": {"method": "r²SCAN", "program": "dft", "energy_above_hull_meV_per_atom": 0, "magnetic_order": "none"}, "notes_on_the_results": {"notes": ["The zone's boundary is listed only where a wave doubles the cell. The softest mode there has 71% of its kinetic energy on Ge, 18% on Sb and 11% on Ti, and moves the atoms mostly perpendicular to c. Ge moves furthest."]}, "run_times": {"this_property": ["r²SCAN single point (6 atoms, 1,024 k-points): 24 s on 4 vCPUs (AMD EPYC).", "r²SCAN single point, 37 runs: from 20 s (6 atoms, 1,024 k-points) to 2.9 min (24 atoms, 256 k-points) on 16 vCPUs, summing to 46 min.", "phonopy, phonon spectrum and thermal properties from given force constants (6 atoms): 2 s on 4 vCPUs (AMD EPYC).", "phonopy, phonon density of states from given force constants (6 atoms): 2 s on 4 vCPUs (AMD EPYC).", "phonopy, phonon dispersion from given force constants (6 atoms): 2 s on 4 vCPUs (AMD EPYC).", "Together these used 12 vCPU-hours."]}}